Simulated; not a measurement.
{"formula": "NaLa2CuS4", "space_group": "Cmcm", "property": "band gap", "method": {"name": "HSE06, without phonons or spin–orbit coupling, but for the values that name the coupling", "program": "dft", "known_error": "In our tests on 80 compounds of Cu or Ag, HSE06 missed the measured gap by 0.35 eV on average, and was usually too narrow."}, "notes": ["Coordinates of k are in the reciprocal axes of the conventional cell."], "structure": {"cell": {"a": 4.091, "b": 13.617, "c": 14.081}, "sites": [["Na", "4c", 0, 0.1082, 0.25], ["La", "8f", 0, 0.365, 0.0643], ["Cu", "4c", 0, 0.84, 0.25], ["S", "4a", 0, 0, 0], ["S", "4c", 0, 0.4388, 0.25], ["S", "8f", 0, 0.2682, 0.6217]], "relaxed_in": "r²SCAN+rVV10", "starting_structure": "a calculated one, made by putting other elements into a structure from the Materials Project or the Crystallography Open Database and relaxing it with the learned potential PET-OMat"}, "values": {"band_gap_eV": 2.01, "gap_type": "indirect", "valence_top_at": "Γ", "conduction_bottom_at": "zone-boundary point k = (0, 1, 0)", "least_direct_gap_eV": 2.06, "least_direct_gap_at": "zone-boundary point k = (0, 1, 0)", "band_gap_with_spin_orbit_eV": 1.99}, "ground_state": {"method": "r²SCAN+rVV10", "program": "dft", "energy_above_hull_meV_per_atom": 66, "band_gap_eV": 1.28, "magnetic_order": "none"}, "notes_on_the_results": {"notes": ["The gap with spin–orbit coupling is HSE06's, less the 0.02 eV that the coupling takes from the gap in r²SCAN on this structure."]}, "run_times": {"this_property": ["HSE06 single point with band energies (16 atoms, 40 k-points, bands at 2 k-points): 38 s on 32 vCPUs (Intel Xeon).", "r²SCAN single point, 2 runs (16 atoms): 18 s (24 k-points) and 27 s (96 k-points) on 4 vCPUs (Intel Xeon).", "r²SCAN single point with band energies (16 atoms, 24 k-points, bands at 60 k-points): 14 s on 16 vCPUs (Intel Xeon).", "r²SCAN single point with band energies (16 atoms, 24 k-points, bands at 10 k-points): 23 s on 4 vCPUs (Intel Xeon).", "r²SCAN+SOC single point with band energies (16 atoms, 24 k-points, with a search for the band edges over many further k-points): 26 s on 16 vCPUs (Intel Xeon).", "Together these used 35 vCPU-minutes.", "Of these, the runs added for a study of the band edges with spin–orbit coupling (methods run: r²SCAN, r²SCAN+SOC) used 15 vCPU-minutes.", "A calculation may also rest on runs that weren't added for it."]}}